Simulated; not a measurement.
{"formula": "ErAgSi", "space_group": "P-62m", "property": "Seebeck coefficient against doping and temperature", "of": {"carriers": "electrons"}, "method": {"name": "Boltzmann equation at a constant relaxation time, on r²SCAN's bands with spin–orbit coupling", "program": "VASP 6.6.1 and BoltzTraP2 26.3.1", "known_error": "In our tests on six undoped semimetals at 300 K, it had the wrong sign in four, and missed the measured coefficients by 9 to 177 μV/K. In later tests with our DFT code on ScAs and WSi₂, whose bands overlap by over 1 eV, it had the right signs, and missed their small coefficients by up to 7 μV/K. Our only test on a doped crystal whose bands overlap by over 0.1 eV in r²SCAN was Cu₃SbSe₄, which is really a semiconductor, and there it missed measured coefficients by up to 340 μV/K."}, "notes": ["The bands are VASP's, with its own PAW files, since our DFT code can't give spin–orbit coupling with the PAW files that we made to hold 4f in the core. So their gap without the coupling can differ from the ground state's.", "BoltzTraP2 interpolated the bands from 532 k-points that symmetry leaves distinct, and misses further points near the edges by about 1 meV.", "Each mass is that of one parabolic band with as many electrons and the same conductivity or Seebeck coefficient. Those are of the electrons alone, and count the undoped crystal's own among them.", "The values without an axis are for grains of all orientations side by side.", "While one sign of carrier conducts, the coefficient depends on how the relaxation time changes with energy, and not on its length. The second set of values has scattering in proportion to the density of states, which in doped crystals missed measurements by more, nearly always falling short, and sometimes had the wrong sign. Among undoped semimetals it had the measured sign in CoSi, NbP, NbAs, TaAs and ScAs, but on r²SCAN's bands not in Fe₂VAl.", "Doping only moves the Fermi level in the static crystal's bands, which is crude at 10²¹ per cm³. Phonon drag and polarons are left out, and whether the crystal can be so doped or so heated isn't calculated.", "The remaining notes are on the crystal's structure and ground state.", "Er is calculated as trivalent, with its 4f electrons held in the core, so their moment and levels are left out. Its PAW file is pslibrary's, regenerated with an added f projector that was set by agreement with VASP."], "caution": "Some of these results are doubtful; see the notes after them.", "structure": {"cell": {"a": 6.975, "c": 4.144}, "sites": [["Er", "3f", 0.4179, 0, 0], ["Ag", "3g", 0.7489, 0, 0.5], ["Si", "1a", 0, 0, 0], ["Si", "2d", "1/3", "2/3", 0.5]], "relaxed_in": "r²SCAN", "starting_structure": "a calculated one from the Materials Project"}, "values": {"net_doping_per_cm3": [1e+18, 1e+19, 1e+20, 1e+21], "seebeck_coefficient_microvolt_per_K": {"300 K": [-16, -16, -17, -12], "600 K": [-15, -15, -19, -28], "900 K": [-7, -7, -12, -34]}, "seebeck_coefficient_with_scattering_by_density_of_states_microvolt_per_K": {"300 K": [-25, -25, -27, -11], "600 K": [-34, -34, -37, -24], "900 K": [-33, -33, -35, -29]}, "seebeck_coefficient_by_axis_microvolt_per_K": {"a": {"300 K": [-6, -7, -8, -6], "600 K": [1, 0, -4, -26], "900 K": [13, 12, 6, -34]}, "c": {"300 K": [-22, -22, -23, -15], "600 K": [-25, -26, -28, -28], "900 K": [-20, -21, -24, -35]}}, "conductivity_over_relaxation_time_1e18_per_ohm_m_s": {"300 K": [41, 41, 43, 60], "600 K": [45, 45, 46, 61], "900 K": [50, 50, 51, 62]}, "conductivity_over_relaxation_time_by_axis_1e18_per_ohm_m_s": {"a": {"300 K": [25, 25, 25, 32], "600 K": [27, 27, 27, 33], "900 K": [30, 30, 30, 35]}, "c": {"300 K": [74, 74, 78, 120], "600 K": [81, 81, 83, 120], "900 K": [89, 90, 91, 120]}}, "undoped_seebeck_coefficient_microvolt_per_K": {"300 K": -16, "600 K": -15, "900 K": -7}, "undoped_seebeck_coefficient_with_scattering_by_density_of_states_microvolt_per_K": {"300 K": -25, "600 K": -34, "900 K": -33}, "undoped_seebeck_coefficient_by_axis_microvolt_per_K": {"a": {"300 K": -6, "600 K": 1, "900 K": 13}, "c": {"300 K": -22, "600 K": -25, "900 K": -20}}, "undoped_conductivity_over_relaxation_time_1e18_per_ohm_m_s": {"300 K": 41, "600 K": 45, "900 K": 50}, "undoped_conductivity_over_relaxation_time_by_axis_1e18_per_ohm_m_s": {"a": {"300 K": 25, "600 K": 27, "900 K": 30}, "c": {"300 K": 74, "600 K": 81, "900 K": 89}}, "undoped_carriers_of_each_sign_per_cm3": {"300 K": 2.9e+20, "600 K": 3.5e+20, "900 K": 4.4e+20}, "fermi_level_above_the_conduction_band_bottom_eV": {"300 K": [0.15, 0.15, 0.16, 0.32], "600 K": [0.15, 0.15, 0.17, 0.32], "900 K": [0.16, 0.16, 0.17, 0.32]}, "conductivity_mass_in_electron_masses": {"300 K": [0.3, 0.3, 0.32, 0.48], "600 K": [0.35, 0.35, 0.36, 0.5], "900 K": [0.41, 0.41, 0.42, 0.54]}, "seebeck_mass_in_electron_masses": {"300 K": [0.89, 0.89, 0.89, 0.53], "600 K": [0.86, 0.86, 0.85, 0.68], "900 K": [0.82, 0.82, 0.81, 0.72]}, "highest_power_factor_over_relaxation_time_1e10_W_per_m_K2_s": {"300 K": 1.7, "600 K": 4.6, "900 K": 7.3}, "doping_at_that_power_factor_per_cm3": {"300 K": 4e+20, "600 K": 1e+21, "900 K": 1e+21}, "seebeck_coefficient_at_that_power_factor_microvolt_per_K": {"300 K": -19, "600 K": -28, "900 K": -34}, "overlap_of_these_bands_eV": 0.32}, "ground_state": {"method": "r²SCAN", "program": "our DFT code", "energy_above_hull_meV_per_atom": 0, "magnetic_order_without_4f_moments": "none"}, "notes_on_the_results": {"notes": ["The undoped crystal's own electrons and holes change the coefficient by 10 μV/K or more up to 10²⁰ per cm³ at 300 K, up to 10²¹ at 600 K and up to 10²¹ at 900 K, and the second set's often at heavier doping and lower temperature too. Those values hang on the overlap, and on giving electrons and holes the same relaxation time. r²SCAN can close a real gap. In our DFT code and without spin–orbit coupling, HSE06 gives these bands no gap.", "The bands have an overlap of 0.32 eV, against an overlap of 0.31 eV without spin–orbit coupling. A narrow gap or an overlap can change much with the method, and these results with it. The 4f electrons of Er are held in the core. That leaves out their moments, which would scatter the carriers, and their levels, which may lie in the gap and trap them.", "Within 0.3 eV of their bottom, the conduction bands have minima at a point near k = (0.2, 0.2, 0) (6 valleys). Here k is in the reciprocal axes of the conventional cell. Valleys with a barrier of under 15 meV between them count as one.", "If the real crystal has a gap, even HSE06 may leave it too narrow or closed, since the structure was relaxed without one, which can move the bonds that set it.", "The undoped values hang on the overlap, and the coefficient above all on the assumption that electrons and holes have the same relaxation time.", "The highest power factor is sought among the dopings of 10¹⁷ to 10²¹ per cm³ that give the coefficient the carriers' own sign, and leave the Fermi level within 0.5 eV of the overlap. At 600 and 900 K it is still rising at one of those limits. At 300, 600 and 900 K its coefficient is under 100 μV/K in size, so the carriers' own conduction of heat would leave a poor thermoelectric.", "The remaining notes are on the crystal's structure and ground state.", "Learned potentials relaxed some other structures of this formula and put them higher, and DFT didn't calculate them, so one may still be lower."]}, "run_times": {"this_property": ["VASP, r²SCAN single point, 2 runs (9 atoms): 49 s (45 k-points, light settings) and 3.3 min (360 k-points) on 4 vCPUs (AMD EPYC).", "VASP, r²SCAN single point with band energies (9 atoms, 360 k-points, bands at 333 k-points): 7.9 min on 16 vCPUs (AMD EPYC).", "VASP, r²SCAN+SOC single point with band energies, 4 runs (9 atoms, 360 k-points): from 19 min (bands at 30 k-points) to 54 min (bands at 197 k-points) on 16 vCPUs, summing to 2.6 h.", "BoltzTraP2, band interpolation and Boltzmann transport (9 atoms, 22 bands, 532 irreducible k-points): 24 s on 4 vCPUs (Intel Xeon).", "BoltzTraP2, band interpolation and search for valleys (9 atoms, 22 bands, 532 irreducible k-points): 18 s on 4 vCPUs (Intel Xeon).", "Together these used 44 vCPU-hours."]}}